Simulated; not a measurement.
{"formula": "MnSb2S4", "space_group": "C2/m", "property": "refractive index and optical absorption", "method": {"name": "r²SCAN+rVV10 by independent particles, moved to HSE06's gap, without excitons, local fields, phonons or spin–orbit coupling", "program": "dft", "known_error": "We have no test on magnets, and in our tests on 54 other crystals with direct gaps over 1.2 eV, it missed the refractive index measured below the gap by 3% on average."}, "notes": ["Spin–orbit coupling, which is left out, narrows the band gap by an estimated 0.05 eV, and may move the onsets by as much.", "The onsets share the error of HSE06's gap. In our tests on eight chalcogenides of divalent manganese, HSE06 missed the measured gap by 0.3 eV on average, and was about 1 eV too narrow in the one oxide.", "The remaining notes are on the crystal's structure and ground state.", "A non-collinear magnetic order, of which none was calculated, may be lower.", "Without a U, the gap in r²SCAN+rVV10 of a compound with moments on an open d shell can be several times too narrow.", "r²SCAN+rVV10 can choose the wrong magnetic order, or give one to a crystal that really has none."], "caution": "Some of these results are doubtful; see the notes after them.", "values": {"refractive_index_at_long_wavelengths": 3.07, "electronic_permittivity": 9.42, "refractive_index_at_589_nm": 3.61, "refractive_index_at_589_nm_by_polarisation": {"nearly perpendicular to the ab plane": 3.36, "at 8° from a": 3.68, "at 8° from b": 3.78}, "birefringence_at_long_wavelengths": 0.323, "birefringence_at_589_nm": 0.42, "abbe_number": null, "onset_of_direct_absorption_at_1_per_μm_eV": 2.19, "onset_above_band_gap_eV": 0.37, "onset_of_direct_absorption_at_10_per_μm_eV": 2.57, "direct_absorption_at_589_nm_per_μm": 0.28, "efficiency_of_an_ideal_solar_cell_0.5_μm_thick_by_direct_absorption_percent": 15.7}, "structure": {"cell": {"a": 12.557, "b": 3.802, "c": 15.074, "beta": 113.93}, "sites": [["Mn", "2a", 0, 0, 0], ["Mn", "2c", 0, 0, 0.5], ["Sb", "4i", 0.2313, 0, 0.3736], ["Sb", "4i", 0.3547, 0, 0.1305], ["S", "4i", 0.0069, 0, 0.1674], ["S", "4i", 0.1608, 0, 0.6724], ["S", "4i", 0.3442, 0, 0.9624], ["S", "4i", 0.3876, 0, 0.5411]], "relaxed_in": "r²SCAN+rVV10", "starting_structure": "a calculated one from the Materials Project"}, "ground_state": {"method": "r²SCAN+rVV10", "program": "dft", "energy_above_hull_meV_per_atom": 2, "magnetic_order": "antiferromagnetic"}, "notes_on_the_results": {"notes": ["Every transition is moved up by 0.68 eV, which makes the least direct gap 2.07 eV, as in HSE06. The band gap in HSE06 is 1.82 eV, and without phonons nothing is absorbed between the two.", "The transition across r²SCAN+rVV10's least direct gap is weak: its Kane energy 2|p|²/m is 0.11 eV, as a mean over polarisations. The first transition at that point whose mean Kane energy is 1 eV or more lies 1.11 eV higher.", "Some polarisation reaches 1 per μm at 2.13 eV, and at 2.26 eV all of them do, a spread of 0.12 eV.", "Up to 9 eV, the mean ε₂, smoothed, has a peak of 14 at 4.0 eV.", "Light of 589 nm lies above the direct gap, so the index there is the real part of a complex one, which we haven't tested and which can change fast with the wavelength. The mean index rises by 0.6307 from 656 to 486 nm, for an Abbe number of 4.2, which doesn't count, since the crystal absorbs at or near those wavelengths.", "Sunlight (AM1.5G) offers 19.1 mA/cm² above the band gap of 1.82 eV, of which a film 500 nm thick on a mirror, with no reflection at its front, absorbs 11.3. With only the radiative loss of a perfect absorber with that gap, a film's efficiency would be 15.7%.", "In a magnet one shift for all transitions is crude, and those within an ion's own shell, which colour many such crystals, are missing. Its magnetic order, with its orbitals, has less symmetry than the given structure, and so adds to any difference between polarisations. Domains, or warmth, would average that part out. Local fields would lower the index and the absorption most for light polarised perpendicular to its chains. If p, d or f levels of Sb form a band edge, spin–orbit coupling mixes them, which can brighten a weak or forbidden transition, though not one that parity forbids, and can shrink the spread between polarisations."]}, "run_times": {"this_property": ["HSE06 single point with band energies (28 atoms, 18 k-points, bands at 7 k-points, spin-polarised): 7.8 min on 32 vCPUs (AMD EPYC).", "r²SCAN+rVV10 single point with independent-particle optics, 2 runs (28 atoms, 72 k-points, spin-polarised): 2.1 min (1 k-point for the optics, 61 empty bands) and 49 min (141 empty bands) on 16 vCPUs.", "Together these used 18 vCPU-hours."]}}